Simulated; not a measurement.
{"formula": "C4H8AgNO2S", "space_group": "P2_12_12_1", "property": "relaxed structure and formation energy", "method": {"name": "r²SCAN+rVV10", "program": "dft", "known_error": "On molecular and organic crystals with hydrogen in our tests, none with a Hubbard U, it put 14 formation energies 0.1 eV per atom below their measured enthalpies, and made volumes 5% too small, on average. Its competing phases and elements may have used any of our builds. Put on one zero, their energies agreed within 0.13 meV per atom in nine of ten, but about one magnetic run in fifty ended in another state."}, "notes": ["The hull is built from a list of measured and predicted phases of these elements, in the same method. Most of those were relaxed by a learned potential and then loosely by DFT, which in a few left the potential's cell as it was.", "In our tests the cohesive energies of 22 transition metals missed by 0.4 eV per atom on average, and a compound carries its elements' errors in proportion.", "The formation energy leaves out zero-point energy, which matters with so much hydrogen, and in our tests those of compounds rich in N–H bonds lay 0.06 to 0.19 eV per atom below their measured enthalpies.", "An organic compound can lie far above the hull and still keep, since its bonds change only over high barriers.", "The groups are judged by their atoms' distances, and leave out bonds to metals.", "A label such as C1 counts that element's sites, in the structure's order.", "The formation energy is relative to fcc Ag, graphite, O₂ molecules, N₂ molecules, H₂ molecules and orthorhombic S₈.", "Our list of phases has no other structure of this formula, so none was compared.", "r²SCAN+rVV10 puts Cu's and Ag's filled d levels too high, so such a compound's gap is typically 0.6 to 1.1 eV too narrow, and can close."], "values": {"formation_energy_eV_per_atom": -0.336, "energy_above_hull_meV_per_atom": 172, "cohesive_energy_eV_per_atom": 4.23, "band_gap_eV": 3.75, "gap_is_direct": false, "least_direct_gap_eV": 3.82, "density_g_per_cm3": 2.51, "volume_Å3_per_atom": 9.4, "magnetic_order": "none", "covalent_groups_of_non_metals_per_formula_unit": {"C4H8NO2S": 1}, "dimensions_of_bonding": 2, "is_polar": false, "nearest_neighbours_Å": {"N–H": 1.02, "C–H": 1.09, "C–O": 1.24, "C–S": 1.8, "Ag–O": 2.18}, "neighbours": {"Ag": "2 O at 2.18 and 2.61 Å, 1 N at 2.20 Å and 1 S at 2.80 Å [AgO₂NS, with angles of 80 to 170°]", "C1": "3 H at 1.09 Å and 1 S at 1.80 Å", "C2": "2 O at 1.24 and 1.28 Å (126° apart) and 1 C at 1.54 Å", "C3": "1 H at 1.10 Å, 1 N at 1.46 Å and 2 C at 1.53 and 1.54 Å", "C4": "2 H at 1.09 Å (109° apart), 1 C at 1.53 Å and 1 S at 1.81 Å (C–C–S 115°)", "O1": "1 C at 1.24 Å and 1 Ag at 2.61 Å (C–O–Ag 120°)", "O2": "1 C at 1.28 Å and 1 Ag at 2.18 Å (C–O–Ag 122°)", "N": "2 H at 1.02 Å (108° apart), 1 C at 1.46 Å and 1 Ag at 2.20 Å (C–N–Ag 113°)", "H1, H2, H3, H5, H6 and H7": "1 C at 1.09 to 1.10 Å", "H4 and H8": "1 N at 1.02 Å, facing 1 O at 2.04 to 2.12 Å (N–H···O 149 to 150°)", "S": "2 C at 1.80 and 1.81 Å (100° apart) and 1 Ag at 2.80 Å"}, "shortest_distances_of_other_pairs_Å": {"Ag–C": 3.05}, "lowest_mixture_of_other_formulas": [{"formula": "H2O", "space_group": "R-3", "share_of_atoms": 0.353, "formation_energy_eV_per_atom": -1.067, "structure_is_from": "the Materials Project"}, {"formula": "(NH4)2S", "space_group": "Fm-3m", "share_of_atoms": 0.324, "formation_energy_eV_per_atom": -0.377, "structure_is_from": "OQMD"}, {"formula": "C", "share_of_atoms": 0.235}, {"formula": "Ag2S", "space_group": "P2_1/c", "share_of_atoms": 0.088, "formation_energy_eV_per_atom": -0.107, "structure_is_from": "the Materials Project"}], "energy_above_that_mixture_meV_per_atom": 172}, "measured": ["Measured at 90 K: a = 5.046 Å, b = 5.630 Å and c = 23.290 Å (Inorganic Chemistry, 2012; COD 4328181). The relaxed volume is 3.4% smaller. In the measured cell, the relaxed fractional coordinates put every atom but H within 0.12 Å of its measured place, and every H within 0.21 Å. A measured place of H is often rough, above all where it was found with X-rays, which hardly see H and put it too near the atom that it is bonded to.", "Measured: volume 9.73 Å³/atom (90 K, diffraction)."], "structure": {"cell": {"a": 5.01, "b": 5.61, "c": 22.752}, "sites": [["Ag", "4a", -0.0189, 0.1033, 0.3318], ["C", "4a", 0.0313, 0.9169, 0.9579], ["C", "4a", 0.0268, 0.0357, 0.6762], ["C", "4a", 0.1056, 0.3, 0.8425], ["C", "4a", 0.2036, 0.3337, 0.9056], ["O", "4a", 0.0956, 0.6791, 0.7921], ["O", "4a", 0.2389, 0.9339, 0.1552], ["N", "4a", 0.1764, 0.7712, 0.3037], ["H", "4a", 0.0405, 0.3975, 0.9332], ["H", "4a", 0.0831, 0.7673, 0.9863], ["H", "4a", 0.0488, 0.6613, 0.659], ["H", "4a", 0.038, 0.6378, 0.3027], ["H", "4a", 0.0688, 0.3501, 0.5813], ["H", "4a", 0.099, 0.5395, 0.5184], ["H", "4a", 0.134, 0.536, 0.4061], ["H", "4a", 0.2459, 0.2127, 0.7625], ["S", "4a", 0.162, 0.9307, 0.4404]], "relaxed_in": "r²SCAN+rVV10", "before_relaxation": {"source": "a measured one from the Crystallography Open Database", "space_group": "P2_12_12_1", "cell": {"a": 5.046, "b": 5.63, "c": 23.29}, "sites": [["Ag", "4a", 0.0024, 0.108, 0.3313], ["C", "4a", 0.0125, 0.9196, 0.9581], ["C", "4a", 0.045, 0.035, 0.6746], ["C", "4a", 0.0872, 0.2979, 0.8436], ["C", "4a", 0.1874, 0.3303, 0.9052], ["O", "4a", 0.0776, 0.6755, 0.7947], ["O", "4a", 0.222, 0.9353, 0.1544], ["N", "4a", 0.1973, 0.7731, 0.3052], ["H", "4a", 0.0397, 0.3916, 0.929], ["H", "4a", 0.0505, 0.787, 0.9841], ["H", "4a", 0.0506, 0.6703, 0.6566], ["H", "4a", 0.0726, 0.654, 0.3043], ["H", "4a", 0.0737, 0.3593, 0.5767], ["H", "4a", 0.1053, 0.533, 0.5227], ["H", "4a", 0.1717, 0.5474, 0.4051], ["H", "4a", 0.2364, 0.2094, 0.7687], ["S", "4a", 0.1833, 0.9346, 0.4391]]}}, "notes_on_the_results": {"notes": ["DFT reaches this structure both by itself and after a learned potential has taken the relaxation's first steps. No distortion of lower symmetry was looked for, except any that an order of spins or orbitals brings, so the crystal may be unstable against one.", "The strongest bonds, judged by their lengths, form layers, and the shortest contact between those is O–H at 2.12 Å. Between atoms other than H it is O–N at 3.04 Å.", "No moments survive from a start with parallel spins.", "The band gap is indirect, from Γ to a point near k = (0, 0.35, 0). The least direct gap lies at Γ. Here k is in the reciprocal axes of the conventional cell."]}, "run_times": {"relaxation_and_ground_state": ["The learned potential PET-MAD, first guess at the structure, which DFT may not use (68 atoms): 31 s on 4 vCPUs (AMD EPYC).", "r²SCAN+rVV10 single point, 2 runs (68 atoms, 18 k-points, spin-polarised): 24 to 27 s each on 16 vCPUs (AMD EPYC).", "r²SCAN+rVV10 relaxation, 5 runs (68 atoms): from 17 s (18 k-points, 2 steps) to 68 s (18 k-points, 14 steps) on 16 vCPUs (AMD EPYC), summing to 3.2 min.", "r²SCAN+rVV10 single point with band energies, 2 runs (68 atoms, 18 k-points): 28 s (bands at 25 k-points) and 48 s (bands at 59 k-points) on 16 vCPUs (AMD EPYC).", "Together these used 88 vCPU-minutes."]}}